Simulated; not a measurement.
{"formula": "CsCuO", "space_group": "Cmcm", "property": "effective masses", "method": {"name": "r²SCAN+rVV10 without spin–orbit coupling or phonons, as the bare bands' conductivity masses, averaged over each edge's carriers at 300 K", "program": "The DFT code and BoltzTraP2 26.3.1"}, "notes": ["A carrier's mass is the harmonic mean over directions.", "The distance to the next band is the least at one k-point, among the states within 0.1 eV of the edge.", "Coordinates of k are in the reciprocal axes of the conventional cell.", "The remaining notes are on the crystal's structure and ground state.", "r²SCAN+rVV10 puts Cu's and Ag's filled d levels too high, so such a compound's gap is typically 0.8 to 1.5 eV too narrow, and can close."], "caution": "Some of these results are doubtful; see the notes after them.", "values": {"electron_mass_mₑ": 0.63, "electron_masses_by_direction_mₑ": {"along c": 0.35, "along b": 0.62, "along a": 3.9}, "electron_density_of_states_mass_mₑ": 1.4, "effective_density_of_conduction_states_at_300_K_per_cm3": 4.2e+19, "conduction_bottom_at": "near k = (0.01, 0.21, 0)", "distance_to_the_next_conduction_band_eV": 0.09, "hole_mass_mₑ": 0.8, "hole_masses_by_direction_mₑ": {"along c": 0.29, "along b": 7.1, "along a": 9.6}, "hole_density_of_states_mass_mₑ": 2.3, "effective_density_of_valence_states_at_300_K_per_cm3": 8.5e+19, "valence_top_at": "Γ", "distance_to_the_next_valence_band_eV": 0.25}, "structure": {"cell": {"a": 5.958, "b": 10.303, "c": 4.925}, "sites": [["Cs", "4c", 0, 0.317, 0.25], ["Cu", "4a", 0, 0, 0], ["O", "4c", 0, 0.8709, 0.25]], "relaxed_in": "r²SCAN+rVV10", "starting_structure": "a measured one from the Crystallography Open Database"}, "ground_state": {"method": "r²SCAN+rVV10", "program": "dft", "energy_above_hull_meV_per_atom": 0, "magnetic_order": "none"}, "notes_on_the_results": {"notes": ["The gap of these bands, 1.18 eV, is well under HSE06's with spin–orbit coupling, 2.20, so a light band's mass is probably too light."], "on_the_method": {"known_error": "These bands' gap is far from HSE06's, which our tests don't cover, and a light band's mass can then be off by a factor of two or more."}}, "run_times": {"this_property": ["r²SCAN+rVV10 single point with band energies, 2 runs (6 atoms, 72 k-points): 6 s (bands at 1 k-point) and 9 s (bands at 68 k-points) on 4 vCPUs (AMD EPYC).", "r²SCAN+rVV10 single point with band energies, 5 runs (6 atoms, 72 k-points): from 6 s (bands at 250 k-points) to 10 s (bands at 178 k-points) on 16 vCPUs (AMD EPYC), summing to 39 s.", "BoltzTraP2, band interpolation and Boltzmann transport (6 atoms, 4 bands, 719 irreducible k-points): 30 s on 4 vCPUs (AMD EPYC).", "Together these used 13 vCPU-minutes."]}}